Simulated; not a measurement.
{"series": "dissociative adsorption, as the crystal changes (reaction: SiH₄(g) → SiH₃* + H*; face: (110); cover of the other sites: none; site: two bonded surface atoms)", "what_changes": "the crystal", "about": "These values are gathered from the members' own records, and the series may have further members that aren't given here. A pair of members is compared in the methods that have both. The methods disagree on it if two put it in opposite orders, each by more than any stated margin, and it's otherwise too close to tell if one is within that margin. Signs are counted likewise. A percentage is null where the mean size is within the margin. Agreement between methods doesn't show that they're right.", "quantities": [{"quantity": "the barrier from the lowest earlier minimum on the surface to the saddle, in eV", "methods_and_checks": ["Plane-wave PAW DFT on slabs in the DFT code, with no zero-point terms. A learned potential proposed the structures, r²SCAN+rVV10 converged them, and any other method is a single point on those. This sort of step missed our check against measurements. Against 3 measured activation energies of hydrides' and HCl's sticking on Si(001) and Ge(001), with zero-point terms added and the lowest of our mechanisms for each, r²SCAN+rVV10 was off by 0.33 eV on average (98% of their mean size), and too low in each. On the same structures the error was 0.26 eV (77%) in HSE06-D3(BJ), 0.21 eV (62%) in rev-vdW-DF2, 0.19 eV (57%) in RPBE. An apparent activation energy of sticking is only a rough measure of the saddle's energy from the gas. RPBE has no dispersion term, so can put a state that dispersion binds, as it does a large adsorbed molecule, far too high. The methods' agreement is therefore also counted without it."], "members": [{"member": "AlSb, at two bonded surface atoms (bare Al and bare Sb)", "r²SCAN+rVV10": 1.07, "HSE06-D3(BJ)": 1.09, "rev-vdW-DF2": 1.05, "RPBE": 1.03, "ωB97M-V": 1.28}, {"member": "GaAs, at two bonded surface atoms (bare Ga and bare As)", "note": "Its own record lists a doubt.", "r²SCAN+rVV10": 1.18, "HSE06-D3(BJ)": 1.21, "rev-vdW-DF2": 1.22, "RPBE": 1.19, "ωB97M-V": 1.4}, {"member": "GaSb, at two bonded surface atoms (bare Ga and bare Sb)", "note": "Its reaction energy is for the product in which SiH₃ goes to the Sb atom and H to the Ga atom, and its other values are for a path on which SiH₃ goes to the Ga atom and H to the Sb atom.", "r²SCAN+rVV10": 1.15, "HSE06-D3(BJ)": 1.19, "rev-vdW-DF2": 1.14, "RPBE": 1.18, "ωB97M-V": 1.47}, {"member": "InAs, at two bonded surface atoms (bare In and bare As)", "r²SCAN+rVV10": 1.23, "HSE06-D3(BJ)": 1.25, "rev-vdW-DF2": 1.29, "RPBE": 1.36, "ωB97M-V": 1.49}, {"member": "InSb, at two bonded surface atoms (bare In and bare Sb)", "r²SCAN+rVV10": 1.3, "HSE06-D3(BJ)": 1.31, "rev-vdW-DF2": 1.32, "RPBE": 1.44, "ωB97M-V": 1.57}], "agreement": {"margin": 0.03, "all methods but RPBE": {"on_each_member's_sign": {"agree": 5, "disagree": 0}, "on_each_pair's_order": {"agree": 7, "disagree": 1, "too_close_to_tell": 2}}, "all methods": {"on_each_member's_sign": {"agree": 5, "disagree": 0}, "on_each_pair's_order": {"agree": 7, "disagree": 1, "too_close_to_tell": 2}}, "HSE06-D3(BJ) against r²SCAN+rVV10": {"on_each_member's_sign": {"agree": 5, "disagree": 0}, "on_each_pair's_order": {"agree": 9, "disagree": 0, "too_close_to_tell": 1}, "mean_difference": 0.024, "mean_absolute_difference_as_percent_of_the_mean_size": 2.0, "mean_absolute_difference_in_changes_between_members_as_percent_of_their_mean_size": 13.0}, "rev-vdW-DF2 against r²SCAN+rVV10": {"on_each_member's_sign": {"agree": 5, "disagree": 0}, "on_each_pair's_order": {"agree": 8, "disagree": 0, "too_close_to_tell": 2}, "mean_difference": 0.018, "mean_absolute_difference_as_percent_of_the_mean_size": 2.5, "mean_absolute_difference_in_changes_between_members_as_percent_of_their_mean_size": 38.9}, "ωB97M-V against r²SCAN+rVV10": {"on_each_member's_sign": {"agree": 5, "disagree": 0}, "on_each_pair's_order": {"agree": 8, "disagree": 0, "too_close_to_tell": 2}, "mean_difference": 0.256, "mean_absolute_difference_as_percent_of_the_mean_size": 21.6, "mean_absolute_difference_in_changes_between_members_as_percent_of_their_mean_size": 50.0}, "RPBE against r²SCAN+rVV10": {"on_each_member's_sign": {"agree": 5, "disagree": 0}, "on_each_pair's_order": {"agree": 9, "disagree": 0, "too_close_to_tell": 1}, "mean_difference": 0.054, "mean_absolute_difference_as_percent_of_the_mean_size": 5.9, "mean_absolute_difference_in_changes_between_members_as_percent_of_their_mean_size": 88.9}}}, {"quantity": "the largest rise on the whole way from the reactants to the products, any desorption included, in eV", "methods_and_checks": ["Plane-wave PAW DFT on slabs in the DFT code, with no zero-point terms. A learned potential proposed the structures, r²SCAN+rVV10 converged them, and any other method is a single point on those. This sort of step missed our check against measurements. Against 3 measured activation energies of hydrides' and HCl's sticking on Si(001) and Ge(001), with zero-point terms added and the lowest of our mechanisms for each, r²SCAN+rVV10 was off by 0.33 eV on average (98% of their mean size), and too low in each. On the same structures the error was 0.26 eV (77%) in HSE06-D3(BJ), 0.21 eV (62%) in rev-vdW-DF2, 0.19 eV (57%) in RPBE. An apparent activation energy of sticking is only a rough measure of the saddle's energy from the gas. RPBE has no dispersion term, so can put a state that dispersion binds, as it does a large adsorbed molecule, far too high. The methods' agreement is therefore also counted without it."], "members": [{"member": "AlSb, at two bonded surface atoms (bare Al and bare Sb)", "r²SCAN+rVV10": 1.07, "HSE06-D3(BJ)": 1.09, "rev-vdW-DF2": 1.05, "RPBE": 1.07, "ωB97M-V": 1.28}, {"member": "GaAs, at two bonded surface atoms (bare Ga and bare As)", "note": "Its own record lists a doubt.", "r²SCAN+rVV10": 1.18, "HSE06-D3(BJ)": 1.21, "rev-vdW-DF2": 1.22, "RPBE": 1.33, "ωB97M-V": 1.4}, {"member": "GaSb, at two bonded surface atoms (bare Ga and bare Sb)", "note": "Its reaction energy is for the product in which SiH₃ goes to the Sb atom and H to the Ga atom, and its other values are for a path on which SiH₃ goes to the Ga atom and H to the Sb atom.", "r²SCAN+rVV10": 1.15, "HSE06-D3(BJ)": 1.19, "rev-vdW-DF2": 1.14, "RPBE": 1.3, "ωB97M-V": 1.47}, {"member": "InAs, at two bonded surface atoms (bare In and bare As)", "r²SCAN+rVV10": 1.23, "HSE06-D3(BJ)": 1.25, "rev-vdW-DF2": 1.29, "RPBE": 1.51, "ωB97M-V": 1.49}, {"member": "InSb, at two bonded surface atoms (bare In and bare Sb)", "r²SCAN+rVV10": 1.3, "HSE06-D3(BJ)": 1.31, "rev-vdW-DF2": 1.32, "RPBE": 1.55, "ωB97M-V": 1.57}], "agreement": {"margin": 0.03, "all methods but RPBE": {"on_each_member's_sign": {"agree": 5, "disagree": 0}, "on_each_pair's_order": {"agree": 7, "disagree": 1, "too_close_to_tell": 2}}, "all methods": {"on_each_member's_sign": {"agree": 5, "disagree": 0}, "on_each_pair's_order": {"agree": 7, "disagree": 1, "too_close_to_tell": 2}}, "HSE06-D3(BJ) against r²SCAN+rVV10": {"on_each_member's_sign": {"agree": 5, "disagree": 0}, "on_each_pair's_order": {"agree": 9, "disagree": 0, "too_close_to_tell": 1}, "mean_difference": 0.024, "mean_absolute_difference_as_percent_of_the_mean_size": 2.0, "mean_absolute_difference_in_changes_between_members_as_percent_of_their_mean_size": 13.0}, "rev-vdW-DF2 against r²SCAN+rVV10": {"on_each_member's_sign": {"agree": 5, "disagree": 0}, "on_each_pair's_order": {"agree": 8, "disagree": 0, "too_close_to_tell": 2}, "mean_difference": 0.018, "mean_absolute_difference_as_percent_of_the_mean_size": 2.5, "mean_absolute_difference_in_changes_between_members_as_percent_of_their_mean_size": 38.9}, "ωB97M-V against r²SCAN+rVV10": {"on_each_member's_sign": {"agree": 5, "disagree": 0}, "on_each_pair's_order": {"agree": 8, "disagree": 0, "too_close_to_tell": 2}, "mean_difference": 0.256, "mean_absolute_difference_as_percent_of_the_mean_size": 21.6, "mean_absolute_difference_in_changes_between_members_as_percent_of_their_mean_size": 50.0}, "RPBE against r²SCAN+rVV10": {"on_each_member's_sign": {"agree": 5, "disagree": 0}, "on_each_pair's_order": {"agree": 9, "disagree": 0, "too_close_to_tell": 1}, "mean_difference": 0.166, "mean_absolute_difference_as_percent_of_the_mean_size": 14.0, "mean_absolute_difference_in_changes_between_members_as_percent_of_their_mean_size": 122.2}}}, {"quantity": "the saddle's energy from the gas, in eV", "methods_and_checks": ["Plane-wave PAW DFT on slabs in the DFT code, with no zero-point terms. A learned potential proposed the structures, r²SCAN+rVV10 converged them, and any other method is a single point on those. This sort of step missed our check against measurements. Against 3 measured activation energies of hydrides' and HCl's sticking on Si(001) and Ge(001), with zero-point terms added and the lowest of our mechanisms for each, r²SCAN+rVV10 was off by 0.33 eV on average (98% of their mean size), and too low in each. On the same structures the error was 0.26 eV (77%) in HSE06-D3(BJ), 0.21 eV (62%) in rev-vdW-DF2, 0.19 eV (57%) in RPBE. An apparent activation energy of sticking is only a rough measure of the saddle's energy from the gas. RPBE has no dispersion term, so can put a state that dispersion binds, as it does a large adsorbed molecule, far too high. The methods' agreement is therefore also counted without it."], "members": [{"member": "AlSb, at two bonded surface atoms (bare Al and bare Sb)", "r²SCAN+rVV10": 0.67, "HSE06-D3(BJ)": 0.57, "rev-vdW-DF2": 0.71, "RPBE": 1.07, "ωB97M-V": 0.84}, {"member": "GaAs, at two bonded surface atoms (bare Ga and bare As)", "note": "Its own record lists a doubt.", "r²SCAN+rVV10": 0.83, "HSE06-D3(BJ)": 0.74, "rev-vdW-DF2": 0.93, "RPBE": 1.33, "ωB97M-V": 1.02}, {"member": "GaSb, at two bonded surface atoms (bare Ga and bare Sb)", "note": "Its reaction energy is for the product in which SiH₃ goes to the Sb atom and H to the Ga atom, and its other values are for a path on which SiH₃ goes to the Ga atom and H to the Sb atom.", "r²SCAN+rVV10": 0.82, "HSE06-D3(BJ)": 0.73, "rev-vdW-DF2": 0.87, "RPBE": 1.3, "ωB97M-V": 1.09}, {"member": "InAs, at two bonded surface atoms (bare In and bare As)", "r²SCAN+rVV10": 0.91, "HSE06-D3(BJ)": 0.82, "rev-vdW-DF2": 1.03, "RPBE": 1.51, "ωB97M-V": 1.12}, {"member": "InSb, at two bonded surface atoms (bare In and bare Sb)", "r²SCAN+rVV10": 1.0, "HSE06-D3(BJ)": 0.9, "rev-vdW-DF2": 1.06, "RPBE": 1.55, "ωB97M-V": 1.22}], "agreement": {"margin": 0.03, "all methods but RPBE": {"on_each_member's_sign": {"agree": 5, "disagree": 0}, "on_each_pair's_order": {"agree": 7, "disagree": 1, "too_close_to_tell": 2}}, "all methods": {"on_each_member's_sign": {"agree": 5, "disagree": 0}, "on_each_pair's_order": {"agree": 7, "disagree": 1, "too_close_to_tell": 2}}, "HSE06-D3(BJ) against r²SCAN+rVV10": {"on_each_member's_sign": {"agree": 5, "disagree": 0}, "on_each_pair's_order": {"agree": 9, "disagree": 0, "too_close_to_tell": 1}, "mean_difference": -0.094, "mean_absolute_difference_as_percent_of_the_mean_size": 11.1, "mean_absolute_difference_in_changes_between_members_as_percent_of_their_mean_size": 4.0}, "rev-vdW-DF2 against r²SCAN+rVV10": {"on_each_member's_sign": {"agree": 5, "disagree": 0}, "on_each_pair's_order": {"agree": 8, "disagree": 0, "too_close_to_tell": 2}, "mean_difference": 0.074, "mean_absolute_difference_as_percent_of_the_mean_size": 8.7, "mean_absolute_difference_in_changes_between_members_as_percent_of_their_mean_size": 28.0}, "ωB97M-V against r²SCAN+rVV10": {"on_each_member's_sign": {"agree": 5, "disagree": 0}, "on_each_pair's_order": {"agree": 8, "disagree": 0, "too_close_to_tell": 2}, "mean_difference": 0.212, "mean_absolute_difference_as_percent_of_the_mean_size": 25.1, "mean_absolute_difference_in_changes_between_members_as_percent_of_their_mean_size": 30.7}, "RPBE against r²SCAN+rVV10": {"on_each_member's_sign": {"agree": 5, "disagree": 0}, "on_each_pair's_order": {"agree": 9, "disagree": 0, "too_close_to_tell": 1}, "mean_difference": 0.506, "mean_absolute_difference_as_percent_of_the_mean_size": 59.8, "mean_absolute_difference_in_changes_between_members_as_percent_of_their_mean_size": 62.7}}}, {"quantity": "the adsorption energy, in eV", "methods_and_checks": ["Plane-wave PAW DFT on slabs in the DFT code, with no zero-point terms. A learned potential proposed the structures, r²SCAN+rVV10 converged them, and any other method is a single point on those. This sort of step missed our check against measurements. Against 3 measured activation energies of hydrides' and HCl's sticking on Si(001) and Ge(001), with zero-point terms added and the lowest of our mechanisms for each, r²SCAN+rVV10 was off by 0.33 eV on average (98% of their mean size), and too low in each. On the same structures the error was 0.26 eV (77%) in HSE06-D3(BJ), 0.21 eV (62%) in rev-vdW-DF2, 0.19 eV (57%) in RPBE. An apparent activation energy of sticking is only a rough measure of the saddle's energy from the gas. RPBE has no dispersion term, so can put a state that dispersion binds, as it does a large adsorbed molecule, far too high. The methods' agreement is therefore also counted without it."], "members": [{"member": "AlSb, at two bonded surface atoms (bare Al and bare Sb)", "r²SCAN+rVV10": -0.39, "HSE06-D3(BJ)": -0.52, "rev-vdW-DF2": -0.34, "RPBE": 0.04, "ωB97M-V": -0.44}, {"member": "GaAs, at two bonded surface atoms (bare Ga and bare As)", "note": "Its own record lists a doubt.", "r²SCAN+rVV10": -0.35, "HSE06-D3(BJ)": -0.47, "rev-vdW-DF2": -0.29, "RPBE": 0.14, "ωB97M-V": -0.39}, {"member": "GaSb, at two bonded surface atoms (bare Ga and bare Sb)", "note": "Its reaction energy is for the product in which SiH₃ goes to the Sb atom and H to the Ga atom, and its other values are for a path on which SiH₃ goes to the Ga atom and H to the Sb atom.", "r²SCAN+rVV10": -0.33, "HSE06-D3(BJ)": -0.45, "rev-vdW-DF2": -0.27, "RPBE": 0.12, "ωB97M-V": -0.37}, {"member": "InAs, at two bonded surface atoms (bare In and bare As)", "r²SCAN+rVV10": -0.32, "HSE06-D3(BJ)": -0.43, "rev-vdW-DF2": -0.27, "RPBE": 0.15, "ωB97M-V": -0.38}, {"member": "InSb, at two bonded surface atoms (bare In and bare Sb)", "r²SCAN+rVV10": -0.3, "HSE06-D3(BJ)": -0.41, "rev-vdW-DF2": -0.25, "RPBE": 0.11, "ωB97M-V": -0.35}], "agreement": {"margin": 0.03, "all methods but RPBE": {"on_each_member's_sign": {"agree": 5, "disagree": 0}, "on_each_pair's_order": {"agree": 5, "disagree": 0, "too_close_to_tell": 5}}, "all methods": {"on_each_member's_sign": {"agree": 0, "disagree": 5}, "on_each_pair's_order": {"agree": 4, "disagree": 0, "too_close_to_tell": 6}}, "HSE06-D3(BJ) against r²SCAN+rVV10": {"on_each_member's_sign": {"agree": 5, "disagree": 0}, "on_each_pair's_order": {"agree": 5, "disagree": 0, "too_close_to_tell": 5}, "mean_difference": -0.118, "mean_absolute_difference_as_percent_of_the_mean_size": 34.9, "mean_absolute_difference_in_changes_between_members_as_percent_of_their_mean_size": 23.8}, "rev-vdW-DF2 against r²SCAN+rVV10": {"on_each_member's_sign": {"agree": 5, "disagree": 0}, "on_each_pair's_order": {"agree": 5, "disagree": 0, "too_close_to_tell": 5}, "mean_difference": 0.054, "mean_absolute_difference_as_percent_of_the_mean_size": 16.0, "mean_absolute_difference_in_changes_between_members_as_percent_of_their_mean_size": 14.3}, "ωB97M-V against r²SCAN+rVV10": {"on_each_member's_sign": {"agree": 5, "disagree": 0}, "on_each_pair's_order": {"agree": 5, "disagree": 0, "too_close_to_tell": 5}, "mean_difference": -0.048, "mean_absolute_difference_as_percent_of_the_mean_size": 14.2, "mean_absolute_difference_in_changes_between_members_as_percent_of_their_mean_size": 23.8}, "RPBE against r²SCAN+rVV10": {"on_each_member's_sign": {"agree": 0, "disagree": 5}, "on_each_pair's_order": {"agree": 4, "disagree": 0, "too_close_to_tell": 6}, "mean_difference": 0.45, "mean_absolute_difference_as_percent_of_the_mean_size": 133.1, "mean_absolute_difference_in_changes_between_members_as_percent_of_their_mean_size": 95.2}}}, {"quantity": "the reaction energy, in eV", "methods_and_checks": ["Plane-wave PAW DFT on slabs in the DFT code, with no zero-point terms. A learned potential proposed the structures, r²SCAN+rVV10 converged them, and any other method is a single point on those. This sort of step missed our check against measurements. Against 3 measured activation energies of hydrides' and HCl's sticking on Si(001) and Ge(001), with zero-point terms added and the lowest of our mechanisms for each, r²SCAN+rVV10 was off by 0.33 eV on average (98% of their mean size), and too low in each. On the same structures the error was 0.26 eV (77%) in HSE06-D3(BJ), 0.21 eV (62%) in rev-vdW-DF2, 0.19 eV (57%) in RPBE. An apparent activation energy of sticking is only a rough measure of the saddle's energy from the gas. RPBE has no dispersion term, so can put a state that dispersion binds, as it does a large adsorbed molecule, far too high. The methods' agreement is therefore also counted without it."], "members": [{"member": "AlSb, at two bonded surface atoms (bare Al and bare Sb)", "r²SCAN+rVV10": -0.6, "HSE06-D3(BJ)": -0.78, "rev-vdW-DF2": -0.51, "RPBE": -0.06, "ωB97M-V": -0.68}, {"member": "GaAs, at two bonded surface atoms (bare Ga and bare As)", "note": "Its own record lists a doubt.", "r²SCAN+rVV10": -0.68, "HSE06-D3(BJ)": -0.84, "rev-vdW-DF2": -0.5, "RPBE": 0.04, "ωB97M-V": -0.72}, {"member": "GaSb, at two bonded surface atoms (bare Ga and bare Sb)", "note": "Its reaction energy is for the product in which SiH₃ goes to the Sb atom and H to the Ga atom, and its other values are for a path on which SiH₃ goes to the Ga atom and H to the Sb atom.", "r²SCAN+rVV10": -0.48, "HSE06-D3(BJ)": -0.67, "rev-vdW-DF2": -0.32, "RPBE": 0.13, "ωB97M-V": -0.55}, {"member": "InAs, at two bonded surface atoms (bare In and bare As)", "r²SCAN+rVV10": -0.45, "HSE06-D3(BJ)": -0.61, "rev-vdW-DF2": -0.3, "RPBE": 0.17, "ωB97M-V": -0.52}, {"member": "InSb, at two bonded surface atoms (bare In and bare Sb)", "r²SCAN+rVV10": -0.19, "HSE06-D3(BJ)": -0.37, "rev-vdW-DF2": -0.07, "RPBE": 0.35, "ωB97M-V": -0.28}], "agreement": {"margin": 0.03, "all methods but RPBE": {"on_each_member's_sign": {"agree": 5, "disagree": 0}, "on_each_pair's_order": {"agree": 8, "disagree": 0, "too_close_to_tell": 2}}, "all methods": {"on_each_member's_sign": {"agree": 1, "disagree": 4}, "on_each_pair's_order": {"agree": 8, "disagree": 1, "too_close_to_tell": 1}}, "HSE06-D3(BJ) against r²SCAN+rVV10": {"on_each_member's_sign": {"agree": 5, "disagree": 0}, "on_each_pair's_order": {"agree": 9, "disagree": 0, "too_close_to_tell": 1}, "mean_difference": -0.174, "mean_absolute_difference_as_percent_of_the_mean_size": 36.2, "mean_absolute_difference_in_changes_between_members_as_percent_of_their_mean_size": 7.1}, "rev-vdW-DF2 against r²SCAN+rVV10": {"on_each_member's_sign": {"agree": 5, "disagree": 0}, "on_each_pair's_order": {"agree": 8, "disagree": 0, "too_close_to_tell": 2}, "mean_difference": 0.14, "mean_absolute_difference_as_percent_of_the_mean_size": 29.2, "mean_absolute_difference_in_changes_between_members_as_percent_of_their_mean_size": 19.5}, "ωB97M-V against r²SCAN+rVV10": {"on_each_member's_sign": {"agree": 5, "disagree": 0}, "on_each_pair's_order": {"agree": 9, "disagree": 0, "too_close_to_tell": 1}, "mean_difference": -0.07, "mean_absolute_difference_as_percent_of_the_mean_size": 14.6, "mean_absolute_difference_in_changes_between_members_as_percent_of_their_mean_size": 9.7}, "RPBE against r²SCAN+rVV10": {"on_each_member's_sign": {"agree": 1, "disagree": 4}, "on_each_pair's_order": {"agree": 8, "disagree": 1, "too_close_to_tell": 1}, "mean_difference": 0.606, "mean_absolute_difference_as_percent_of_the_mean_size": 126.3, "mean_absolute_difference_in_changes_between_members_as_percent_of_their_mean_size": 38.9}}}]}